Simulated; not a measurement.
{"material": "amorphous SiO₂/largely crystalline HfO₂ with an oxide layer of 50% Sc and 50% Ta, at 10.9×10¹⁴ cations/cm²", "family": "thinner and thicker dipole layers between amorphous silica and largely crystalline hafnia", "design": {"dopant": "Ta", "codopant": "Sc", "share": 50, "cations": 12}, "added_cations_1e14_per_cm2": {"Sc": 5.44, "Ta": 5.44}, "method": "Learned potentials made this structure. NEP89 quenched the two films, and PET-MAD relaxed them, and then, with every mass set to 25 u, melted the middle of the stack at 5000 K, held it at 3200 K for 4.5 ps, cooled it to 1400 K in 9 ps and then to 100 K, and relaxed it. r²SCAN at 500 eV (PAW, Γ point, dipole correction) then relaxed it for up to 12 steps, towards 0.12 eV/Å. Atoms tagged 0 stayed where the potentials put them, and those tagged 2 moved as one body. The undoped stacks' and crystalline oxides' values were calculated beforehand in the DFT code, with the same PAW files. A threshold shift is the vacuum step of a blank, which is the same stack with a layer of HfO₂, less this stack's. The blank's layer has as many cations as this one. What HSE06 adds to the blank is taken from a blank with eight. No cell was tested for whether bonds still join the silica to the hafnia.", "check_against_measurements": "At this dose the method failed its check. With La, Al and Y, mean shifts from the blank were 0.37 V off, where predicting no shift gives 0.29, though the three came out in the measured order. From the stack with no layer, which wasn't the check's zero, they were 0.20 V off. The measured values were interpolated or scaled from other doses, and the other elements and quantities are unchecked at this one. Measured with Sc alone, in other stacks: −0.05 V for a whole film of its oxide, with fixed charge taken out (Adachi et al., ECS Transactions 11(4), 157, 2007). Measured with Ta alone, in other stacks: about +0.1 V from a cap of unknown dose (Sato et al., VLSI Symposium 2008).", "limits": "There is no silicon channel, gate metal or fixed charge, and the layer was put at the interface by hand. The potentials have no explicit long-range electrostatics. PET-MAD's energies favour large dipoles more than r²SCAN's do, so it probably exaggerates differences between layers. The slab's free faces can set its gap. The melt's height is fixed by an assumed volume for each oxide, which the added thickness mostly repeats.", "note": "This is one small glass. Its step scatters from glass to glass by 0.6 to 1.2 V, depending on the layer, so only the mean of many is a prediction. A state's shares are as the DFT code divides it among the atoms, and another division would give other shares.", "zero_of_the_shifts": "The blank only adds HfO₂ to HfO₂, which should shift nothing, yet its vacuum step lies 0.41 ± 0.05 V from that of the stack with no layer, for an unknown cause. So the zero of these shifts is unsure by about that much, and those from the blank were mostly more negative than the measured ones. This layer's mean shift is negative from the blank and positive from the stack with no layer, so the calculation doesn't show which way it moves a threshold.", "threshold_shift_of_all_cells_V": {"mean": -0.111, "standard_error": 0.075, "cells": 128, "mean_from_the_stack_with_no_layer": 0.299}, "r2SCAN": {"vacuum_step_hafnia_less_silica_eV": -0.957, "slab_gap_eV": 4.454, "highest_filled_state_shares": {"Si": 0.0, "O": 0.95, "Hf": 0.03, "Sc": 0.01, "Ta": 0.01}, "lowest_empty_state_shares": {"Si": 0.01, "O": 0.33, "Hf": 0.06, "Sc": 0.07, "Ta": 0.53}, "threshold_shift_V": -0.496, "largest_force_left_eV_per_angstrom": 0.086, "dopants": {"Sc": {"effective_coordination_number": 4.77, "oxygen_bond_angstrom": 2.057, "share_of_its_oxygens_on_Si": 0.3, "share_of_its_oxygens_on_Hf": 0.44}, "Ta": {"effective_coordination_number": 4.88, "oxygen_bond_angstrom": 1.925, "share_of_its_oxygens_on_Si": 0.27, "share_of_its_oxygens_on_Hf": 0.53}}, "Si_O_Si_bridges": 40, "oxygens_on_one_Si": 16, "O_O_bonds": 0}, "structure_from_the_learned_potentials": {"cell_angstrom": [10.5, 10.5, 31.0], "elements": "Si O Si O O O O O O Si O O Si O O O Si O O O Si O O O Si O O O O O Si O Si Si Si Si Si Si O O O O O Si Si O O O Si O O Si O Si Si O O Si O Si O O O O Si O O O O O Si O O O O Hf O O O O Hf O O Hf O Hf Hf O O O O O Hf O Hf O Hf O Hf Hf Hf O Hf O Hf O Hf O Hf O O Hf O O Hf O Hf O O O O O O Hf Hf Hf Hf O O O O Hf O O O O O O O O O Hf O O O Sc Ta O Sc O Ta Sc O O O Ta O O Sc O O Sc O O Ta O O O O O O O O O Ta O O Ta Sc O", "tags": "110101100111101110000000111110101111000111001001001010011001101110010001122221121222121211112112111212122211222112112211121112211222222211112212111111111111111111111111111111111111", "positions_angstrom": [[7.833, 4.7, 13.25], [6.754, 3.583, 12.749], [9.562, 9.841, 6.674], [9.866, 7.639, 10.994], [8.583, 8.67, 6.066], [8.809, 3.837, 14.196], [10.371, 2.144, 12.019], [3.155, 3.699, 8.229], [9.185, 4.072, 5.969], [3.148, 5.022, 11.633], [3.544, 10.275, 10.63], [1.418, 8.604, 12.516], [6.449, 8.244, 9.701], [2.905, 9.26, 7.961], [3.237, 6.338, 12.536], [6.174, 3.011, 10.338], [3.302, 9.041, 9.525], [1.441, 1.63, 7.664], [7.373, 2.01, 6.148], [2.531, 6.176, 7.679], [7.741, 3.559, 6.6], [5.068, 5.57, 7.958], [2.299, 7.861, 5.738], [6.284, 1.317, 8.42], [3.614, 0.657, 12.023], [1.214, 2.795, 9.903], [6.848, 9.59, 10.492], [3.346, 10.314, 13.396], [10.405, 10.212, 10.849], [8.574, 0.166, 7.69], [6.864, 0.232, 15.748], [7.752, 3.458, 8.256], [0.228, 8.042, 20.56], [7.22, 2.345, 9.32], [5.578, 2.989, 11.83], [9.412, 0.958, 11.25], [7.122, 0.737, 7.163], [2.515, 6.272, 6.061], [0.587, 4.054, 7.684], [0.4, 2.518, 18.236], [8.44, 0.607, 12.501], [3.357, 5.488, 10.092], [2.121, 0.061, 5.76], [1.067, 1.28, 6.096], [8.436, 7.048, 11.554], [4.037, 5.784, 5.584], [10.129, 0.573, 5.761], [1.878, 8.388, 10.074], [3.575, 5.255, 8.513], [0.416, 9.106, 7.185], [8.603, 5.502, 12.056], [7.108, 8.424, 6.764], [4.3, 3.941, 11.97], [5.492, 5.781, 6.398], [1.964, 9.177, 6.635], [4.768, 8.233, 9.508], [6.029, 7.618, 15.91], [1.657, 3.068, 8.401], [7.347, 8.009, 8.324], [1.311, 2.768, 11.495], [3.314, 8.078, 14.833], [6.373, 9.893, 6.605], [1.716, 4.273, 11.935], [2.474, 1.78, 11.971], [0.618, 8.714, 11.106], [0.985, 2.749, 5.386], [1.237, 5.369, 5.513], [8.519, 1.683, 10.092], [6.233, 7.219, 6.132], [6.572, 4.59, 6.072], [0.334, 4.105, 6.084], [7.127, 7.021, 10.58], [2.346, 3.777, 20.021], [2.306, 8.167, 23.793], [0.543, 3.234, 25.608], [4.054, 7.054, 24.08], [5.8, 5.647, 23.594], [0.609, 4.302, 21.731], [4.105, 4.155, 21.732], [7.559, 0.427, 25.545], [5.814, 0.073, 21.515], [4.051, 3.238, 25.606], [0.549, 0.425, 25.551], [4.048, 1.803, 24.082], [7.768, 2.592, 18.035], [0.554, 7.051, 24.086], [9.261, 5.198, 21.481], [7.546, 3.237, 25.604], [7.513, 6.777, 21.937], [7.33, 1.678, 15.127], [0.663, 9.39, 21.455], [8.8, 6.257, 19.815], [9.297, 4.386, 25.181], [5.816, 3.909, 19.918], [5.799, 5.278, 21.5], [2.293, 0.39, 23.596], [9.261, 0.053, 21.502], [4.16, 7.89, 18.277], [7.491, 2.697, 20.156], [2.296, 4.386, 25.182], [9.24, 1.193, 17.69], [5.798, 2.918, 23.786], [9.001, 6.308, 17.758], [4.047, 5.678, 25.548], [0.544, 1.8, 24.079], [4.061, 8.486, 25.608], [5.766, 6.87, 17.756], [0.393, 6.859, 21.699], [5.8, 4.388, 25.176], [7.554, 8.486, 25.606], [5.805, 8.17, 23.785], [2.417, 0.042, 21.48], [9.252, 8.736, 20.302], [9.298, 5.646, 23.601], [2.429, 5.264, 21.479], [1.246, 5.652, 17.306], [9.308, 9.639, 25.177], [9.308, 8.168, 23.793], [3.968, 1.503, 21.875], [5.586, 3.752, 15.777], [7.6, 1.482, 21.929], [0.559, 8.483, 25.614], [2.731, 6.445, 19.87], [4.166, 2.721, 20.14], [0.636, 2.747, 20.246], [7.55, 1.802, 24.075], [5.807, 9.636, 25.176], [7.546, 9.439, 21.783], [5.286, 0.106, 15.971], [5.802, 0.394, 23.594], [7.546, 5.679, 25.553], [7.554, 7.054, 24.081], [4.051, 0.427, 25.55], [2.296, 2.914, 23.796], [9.303, 0.393, 23.59], [2.291, 5.642, 23.598], [9.056, 1.122, 19.835], [2.44, 3.551, 15.729], [4.086, 6.696, 21.989], [4.085, 9.471, 21.825], [0.548, 5.675, 25.558], [2.306, 9.636, 25.182], [5.807, 1.375, 20.013], [9.297, 2.921, 23.788], [7.994, 8.005, 12.827], [7.551, 3.704, 16.368], [7.507, 7.636, 14.822], [8.907, 7.411, 15.967], [0.627, 3.643, 16.643], [5.913, 9.085, 20.065], [7.443, 7.936, 20.332], [6.758, 9.739, 12.426], [2.577, 9.248, 19.777], [3.966, 5.644, 17.357], [4.073, 2.725, 18.11], [3.298, 8.181, 13.049], [9.392, 4.636, 16.774], [9.331, 3.682, 20.109], [9.03, 1.891, 14.131], [2.1, 8.676, 17.143], [7.867, 10.432, 16.968], [4.158, 8.004, 20.366], [2.24, 1.191, 19.77], [2.563, 0.702, 16.79], [2.314, 6.965, 18.061], [7.178, 5.837, 14.202], [0.073, 10.228, 18.18], [7.166, 5.412, 17.454], [0.524, 1.437, 21.864], [7.522, 7.824, 18.348], [5.111, 1.408, 12.161], [5.872, 6.6, 19.943], [5.075, 8.588, 12.582], [9.964, 1.926, 15.874], [3.998, 3.858, 16.678], [0.586, 7.517, 19.058], [7.511, 4.177, 21.751], [1.88, 10.299, 18.247], [3.526, 9.974, 15.582], [7.236, 9.612, 14.55]]}, "structure_after_r2SCAN": {"cell_angstrom": [10.5, 10.5, 31.0], "elements": "Si O Si O O O O O O Si O O Si O O O Si O O O Si O O O Si O O O O O Si O Si Si Si Si Si Si O O O O O Si Si O O O Si O O Si O Si Si O O Si O Si O O O O Si O O O O O Si O O O O Hf O O O O Hf O O Hf O Hf Hf O O O O O Hf O Hf O Hf O Hf Hf Hf O Hf O Hf O Hf O Hf O O Hf O O Hf O Hf O O O O O O Hf Hf Hf Hf O O O O Hf O O O O O O O O O Hf O O O Sc Ta O Sc O Ta Sc O O O Ta O O Sc O O Sc O O Ta O O O O O O O O O Ta O O Ta Sc O", "tags": "110101100111101110000000111110101111000111001001001010011001101110010001122221121222121211112112111212122211222112112211121112211222222211112212111111111111111111111111111111111111", "positions_angstrom": [[7.778, 4.788, 13.238], [6.8, 3.589, 12.689], [9.562, 9.841, 6.674], [9.849, 7.708, 10.988], [8.583, 8.67, 6.066], [8.724, 3.96, 14.24], [10.345, 2.21, 12.0], [3.155, 3.699, 8.229], [9.185, 4.072, 5.969], [3.148, 5.061, 11.636], [3.554, 10.295, 10.63], [1.391, 8.682, 12.521], [6.444, 8.264, 9.697], [2.905, 9.26, 7.961], [3.214, 6.401, 12.501], [6.123, 3.034, 10.303], [3.301, 9.061, 9.529], [1.441, 1.63, 7.664], [7.373, 2.01, 6.148], [2.531, 6.176, 7.679], [7.741, 3.559, 6.6], [5.068, 5.57, 7.958], [2.299, 7.861, 5.738], [6.284, 1.317, 8.42], [3.6, 0.691, 12.017], [1.205, 2.816, 9.899], [6.84, 9.621, 10.463], [3.329, 10.354, 13.383], [10.396, 10.274, 10.852], [8.574, 0.166, 7.69], [6.722, 0.314, 15.713], [7.752, 3.458, 8.256], [0.028, 8.14, 20.485], [7.197, 2.36, 9.319], [5.57, 3.028, 11.814], [9.396, 1.01, 11.26], [7.122, 0.737, 7.163], [2.515, 6.272, 6.061], [0.587, 4.054, 7.684], [0.214, 2.642, 18.184], [8.415, 0.656, 12.5], [3.359, 5.496, 10.086], [2.121, 0.061, 5.76], [1.067, 1.28, 6.096], [8.425, 7.118, 11.561], [4.037, 5.784, 5.584], [10.129, 0.573, 5.761], [1.865, 8.44, 10.081], [3.575, 5.255, 8.513], [0.416, 9.106, 7.185], [8.611, 5.579, 12.079], [7.108, 8.424, 6.764], [4.316, 4.003, 12.001], [5.492, 5.781, 6.398], [1.964, 9.177, 6.635], [4.764, 8.251, 9.501], [5.844, 7.709, 15.834], [1.657, 3.068, 8.401], [7.347, 8.009, 8.324], [1.297, 2.809, 11.491], [3.219, 8.094, 14.817], [6.373, 9.893, 6.605], [1.721, 4.306, 11.935], [2.456, 1.806, 11.945], [0.603, 8.776, 11.111], [0.985, 2.749, 5.386], [1.237, 5.369, 5.513], [8.489, 1.71, 10.099], [6.233, 7.219, 6.132], [6.572, 4.59, 6.072], [0.334, 4.105, 6.084], [7.118, 7.052, 10.586], [2.12, 3.902, 19.961], [2.088, 8.227, 23.732], [0.325, 3.294, 25.547], [3.837, 7.114, 24.019], [5.582, 5.707, 23.533], [0.391, 4.39, 21.69], [3.881, 4.249, 21.67], [7.341, 0.487, 25.484], [5.599, 0.166, 21.449], [3.833, 3.298, 25.545], [0.331, 0.485, 25.49], [3.83, 1.863, 24.02], [7.564, 2.678, 17.993], [0.337, 7.111, 24.025], [9.042, 5.282, 21.425], [7.328, 3.297, 25.543], [7.292, 6.863, 21.876], [7.154, 1.768, 15.084], [0.483, 9.476, 21.373], [8.599, 6.368, 19.768], [9.079, 4.446, 25.12], [5.601, 4.016, 19.853], [5.575, 5.372, 21.433], [2.075, 0.45, 23.535], [9.061, 0.141, 21.442], [3.969, 8.019, 18.197], [7.27, 2.796, 20.102], [2.079, 4.446, 25.12], [9.07, 1.304, 17.664], [5.58, 2.978, 23.725], [8.784, 6.421, 17.721], [3.829, 5.738, 25.486], [0.327, 1.86, 24.018], [3.843, 8.546, 25.547], [5.569, 6.983, 17.694], [0.186, 6.948, 21.614], [5.582, 4.448, 25.114], [7.336, 8.546, 25.545], [5.587, 8.23, 23.724], [2.222, 0.143, 21.421], [9.051, 8.834, 20.255], [9.08, 5.706, 23.539], [2.207, 5.368, 21.408], [1.081, 5.79, 17.197], [9.09, 9.699, 25.116], [9.09, 8.228, 23.732], [3.754, 1.59, 21.816], [5.39, 3.856, 15.716], [7.392, 1.556, 21.86], [0.341, 8.543, 25.552], [2.522, 6.562, 19.795], [3.945, 2.835, 20.083], [0.419, 2.856, 20.206], [7.332, 1.862, 24.014], [5.59, 9.696, 25.115], [7.334, 9.522, 21.718], [5.153, 0.167, 15.968], [5.584, 0.454, 23.533], [7.328, 5.739, 25.492], [7.336, 7.113, 24.019], [3.833, 0.487, 25.488], [2.078, 2.974, 23.735], [9.085, 0.453, 23.529], [2.073, 5.702, 23.537], [8.873, 1.224, 19.785], [2.251, 3.676, 15.652], [3.871, 6.782, 21.921], [3.874, 9.553, 21.776], [0.331, 5.735, 25.497], [2.088, 9.696, 25.12], [5.581, 1.484, 19.959], [9.079, 2.981, 23.727], [7.972, 8.1, 12.806], [7.349, 3.811, 16.354], [7.333, 7.714, 14.762], [8.719, 7.489, 15.911], [0.422, 3.761, 16.566], [5.698, 9.192, 20.0], [7.232, 8.039, 20.284], [6.725, 9.816, 12.397], [2.414, 9.393, 19.692], [3.778, 5.763, 17.302], [3.835, 2.871, 18.055], [3.277, 8.238, 13.044], [9.192, 4.725, 16.804], [9.114, 3.782, 20.055], [8.865, 1.997, 14.123], [1.931, 8.83, 17.074], [7.734, 10.52, 16.921], [3.952, 8.106, 20.303], [2.033, 1.325, 19.723], [2.441, 0.819, 16.717], [2.118, 7.093, 17.987], [7.007, 5.918, 14.102], [-0.089, 10.348, 18.121], [6.957, 5.518, 17.412], [0.308, 1.518, 21.813], [7.317, 7.937, 18.293], [5.093, 1.453, 12.145], [5.662, 6.708, 19.873], [5.074, 8.625, 12.606], [9.796, 2.03, 15.845], [3.798, 3.985, 16.608], [0.392, 7.65, 18.976], [7.289, 4.266, 21.69], [1.713, 10.467, 18.186], [3.399, 9.996, 15.617], [7.104, 9.701, 14.511]]}, "run_times": ["melt and quench of 2 cells with the learned potential PET-MAD, 64 runs (180 atoms): 2,666 to 7,675 s each on 4 vCPUs (AMD EPYC, Intel Xeon).", "r²SCAN relaxation, 128 runs (180 atoms): 144 to 955 s each on 16 vCPUs (AMD EPYC, Intel Xeon).", "HSE06 single point, 4 runs (180 atoms): 532 to 933 s each on 16 vCPUs (AMD EPYC)."]}